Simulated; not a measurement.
{"formula": "Ca2Ir2O7", "space_group": "Fd-3m", "property": "Raman spectrum", "method": {"name": "harmonic modes at Γ, from force constants by displacements in r²SCAN", "program": "The DFT code, with our own scripts for the modes and their symmetries", "known_error": "In our tests on 8 metals, half of 23 measured Raman lines were met within 2.1%, but three were 13 to 15% off."}, "notes": ["Only a few kinds of bond are examined in naming a mode's motion, so it may also stretch others.", "The lines' areas aren't calculated.", "The magnetic order has less symmetry than the atoms, and the modes are averaged over its domains, so any splitting that it causes is left out.", "Scattering by magnons is left out.", "The k-points can move a metal's low modes far: in our tests a denser mesh raised one by half in one metal, and made a large imaginary one real in another.", "The values leave out spin–orbit coupling.", "The remaining notes are on the crystal's structure and ground state.", "Without a U, r²SCAN can turn an insulating oxide or halide with moments into a metal.", "r²SCAN can give a metal moments that are too large, or that the real one lacks, and can choose the wrong order."], "caution": "Some of these results are doubtful; see the notes after them.", "structure": {"origin_choice": 2, "cell": {"a": 10.189}, "sites": [["Ca", "16c", 0, 0, 0], ["Ir", "16d", 0.5, 0.5, 0.5], ["O", "8a", 0.125, 0.125, 0.125], ["O", "48f", 0.4279, 0.125, 0.125]], "relaxed_in": "r²SCAN", "starting_structure": "a calculated one from the Alexandria database"}, "values": {"lines_allowed_by_symmetry": 6, "strongest_line_cm-1": null, "strongest_line_percent_of_area": null, "strongest_line_efficiency_1e-9_per_cm_per_sr": null, "total_efficiency_1e-9_per_cm_per_sr": null, "lines": [{"frequency_cm-1": 270, "symmetry": "T2g", "kinetic_energy_and_motion": "O 100%"}, {"frequency_cm-1": 304, "symmetry": "Eg", "kinetic_energy_and_motion": "O 100%"}, {"frequency_cm-1": 385, "symmetry": "T2g", "kinetic_energy_and_motion": "O 100%"}, {"frequency_cm-1": 479, "symmetry": "T2g", "kinetic_energy_and_motion": "O 100%"}, {"frequency_cm-1": 487, "symmetry": "A1g", "kinetic_energy_and_motion": "O 100%"}, {"frequency_cm-1": 689, "symmetry": "T2g", "kinetic_energy_and_motion": "O 100%; stretches Ir–O"}], "optical_modes_by_where_symmetry_allows_them": {"Raman": "A1g + Eg + 4T2g", "infrared": "7T1u", "neither Raman nor infrared": "3A2u + 3Eu + 2T1g + 4T2u"}}, "ground_state": {"method": "r²SCAN", "program": "dft", "energy_above_hull_meV_per_atom": 0, "magnetic_order": "ferromagnetic"}, "notes_on_the_results": {"notes": ["In r²SCAN the crystal has no gap, so any laser would be in resonance.", "Its harmonic spectrum, by frozen waves, isn't settled, since shifts of the atoms by about 0.003 Å changed the energy or the moments by more than harmonic forces allow. So its stability isn't known, and the same may have spoilt the numbers here.", "The remaining notes are on the crystal's structure and ground state.", "The moments vanish in a run with spin–orbit coupling, so the magnetic order that is given may exist only without it."]}, "run_times": {"this_property": ["r²SCAN finite-difference Γ-point phonons with their ground state (22 atoms, 7×7×7 k-mesh, spin-polarised): 35 min on 16 vCPUs (Intel Xeon)."]}}